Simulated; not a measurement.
{"formula": "CsRb4KSb2", "space_group": "P-6m2", "property": "band gap", "method": {"name": "HSE06, without phonons or spin–orbit coupling, but for the values that name the coupling", "program": "dft", "known_error": "In our tests on 27 semiconductors to which it gave under 1 eV, HSE06 missed the measured gap by 0.2 eV on average."}, "notes": ["The change that spin–orbit coupling makes to the gap is from HSE06 made self-consistent with it.", "In our tests on 16 gaps under 4 eV, HSE06 with the coupling was 0.2 eV narrower than measured on average, and it can be 1 eV narrower in an ionic crystal."], "structure": {"cell": {"a": 6.336, "c": 11.086}, "sites": [["Cs", "1a", 0, 0, 0], ["Rb", "2h", "1/3", "2/3", 0.3332], ["Rb", "2i", "2/3", "1/3", 0.1651], ["K", "1b", 0, 0, 0.5], ["Sb", "1c", "1/3", "2/3", 0], ["Sb", "1f", "2/3", "1/3", 0.5]], "relaxed_in": "r²SCAN+rVV10", "starting_structure": "a calculated one from the Open Quantum Materials Database"}, "values": {"band_gap_eV": 0.46, "gap_type": "indirect", "valence_top_at": "H", "conduction_bottom_at": "Γ", "least_direct_gap_eV": 0.75, "least_direct_gap_at": "Γ", "band_gap_with_spin_orbit_eV": 0.38, "least_direct_gap_with_spin_orbit_eV": 0.66}, "ground_state": {"method": "r²SCAN+rVV10", "program": "dft", "energy_above_hull_meV_per_atom": 41, "band_gap_eV": 0.22, "band_gap_with_spin_orbit_eV": 0.16, "magnetic_order": "none"}, "run_times": {"this_property": ["HSE06 single point with band energies, 2 runs (8 atoms, 75 k-points): 51 s (bands at 3 k-points) and 1.7 min (bands at 7 k-points) on 16 vCPUs (Intel Xeon).", "HSE06 single point (8 atoms, 18 k-points): 11 s on 16 vCPUs (Intel Xeon).", "HSE06+SOC single point (8 atoms, 18 k-points): 72 s on 16 vCPUs (Intel Xeon).", "Together these used 63 vCPU-minutes."]}}